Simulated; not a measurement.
{"formula": "YBi2O4Br", "space_group": "P4/mmm", "property": "dielectric response", "method": {"name": "r²SCAN perturbation theory, at 0 K", "program": "dft", "known_error": "In our tests of r²SCAN on salts of Pb or Bi, without spin–orbit coupling, the static permittivity was typically 17% from the measured one and up to 68% (12 crystals), and no electronic permittivity under 10 was compared with a measurement."}, "notes": ["The indices and the reflectance, at normal incidence, hold well below the gap and above the vibrations, and the polarisability is by Clausius and Mossotti's relation. A single permittivity is a mean over directions, and the single index and the reflectance follow from the mean electronic permittivity. The principal indices are listed lowest first, and the birefringence is their spread.", "Tensors have x along a and y in the plane of a and b, and a Born tensor is that of the atom at its site's listed position, with a row for each direction of the field.", "The listed frequencies are harmonic, at Γ and transverse, with each degenerate set given once. Stability away from Γ wasn't calculated.", "The remaining notes are on the crystal's structure and ground state.", "The gap in r²SCAN is typically 20 to 30% too narrow, by our tests.", "With spin–orbit coupling a gap in r²SCAN is usually too narrow, so it needn't be nearer the real one than the gap without."], "caution": "Some of these results are doubtful; see the notes after them.", "values": {"static_permittivity": 23.7, "electronic_permittivity": 5.35, "ionic_permittivity": 18.4, "refractive_index": 2.31, "principal_refractive_indices": [2.201, 2.366, 2.366], "birefringence": 0.164, "reflectance_below_the_gap": 0.157, "electronic_polarisability_Å3_per_formula_unit": 19.7, "static_permittivity_tensor": [[27.5, 0, 0], [0, 27.5, 0], [0, 0, 16.1]], "electronic_permittivity_tensor": [[5.6, 0, 0], [0, 5.6, 0], [0, 0, 4.85]], "born_charges_e": [{"site": "Y", "mean": 4.15, "tensor": [[3.66, 0, 0], [0, 3.66, 0], [0, 0, 5.15]]}, {"site": "Bi", "mean": 4.32, "tensor": [[5.08, 0, 0], [0, 5.08, 0], [0, 0, 2.79]]}, {"site": "O", "mean": -2.73, "tensor": [[-3.85, 0, 0], [0, -2.14, 0], [0, 0, -2.22]]}, {"site": "Br", "mean": -1.85, "tensor": [[-1.85, 0, 0], [0, -1.85, 0], [0, 0, -1.86]]}], "infrared_active_frequencies_cm-1": [69, 81, 132, 238, 277, 422, 462], "permittivity_that_each_adds": [6.44, 2.73, 0.67, 0.04, 7.11, 0.97, 0.4], "other_optical_frequencies_cm-1": [58, 123, 271, 310, 429, 460, 543], "highest_polar_longitudinal_frequency_cm-1": 542}, "structure": {"cell": {"a": 3.879, "c": 9.26}, "sites": [["Y", "1a", 0, 0, 0], ["Bi", "2h", 0.5, 0.5, 0.2679], ["O", "4i", 0, 0.5, 0.1488], ["Br", "1b", 0, 0, 0.5]], "relaxed_in": "r²SCAN", "starting_structure": "a measured one from the Crystallography Open Database"}, "ground_state": {"method": "r²SCAN", "program": "dft", "energy_above_hull_meV_per_atom": 0, "magnetic_order": "none"}, "notes_on_the_results": {"notes": ["The k-mesh may be coarse for the vibrations. It wasn't refined further, since a small error in their forces would change the static permittivity by under 4%.", "Of the 18.4 that the ions add to the mean permittivity, 7.11 comes from the vibration at 277 cm⁻¹ (kinetic energy 83% O and 14% Y), 6.44 from that at 69 cm⁻¹ (86% Br and 13% Bi) and 2.73 from that at 81 cm⁻¹ (86% Br). The polar vibrations' mean frequency, weighted by what each adds and taken over inverse squares, is 99 cm⁻¹.", "The lowest optical vibration's kinetic energy is 96% Bi, and the highest one's 96% O.", "The structure's symmetry forbids piezoelectricity."]}, "run_times": {"this_property": ["r²SCAN DFPT Γ-point phonons, permittivity and Born charges with their ground state (8 atoms, 100 k-points, further k-points of its own for the field's response): 19 s on 16 vCPUs (AMD EPYC)."]}}